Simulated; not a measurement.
{"material": "amorphous Si₆₂Al₃₂Sr₆ oxide", "family": "silicate glasses and oxynitrides", "design": {"base": "Si", "second": "Al", "second_percent": 32, "third": "Sr", "third_percent": 6, "fourth": null, "fourth_percent": 0, "nitrogen": 0}, "nominal_atomic_percent": {"Al": 11.51, "O": 64.03, "Si": 22.3, "Sr": 2.16}, "method": "One cell of this glass, which learned potentials quenched from the melt and DFT then relaxed. One cell's values scatter about the glass's. Springs kept the hot anions from pairing. So fast a quench leaves more disorder than a real glass has, and the composition may really crystallise or unmix. VASP then calculated the cells in r²SCAN+rVV10 at one k-point, without spin. A cell counts as relaxed if no force is over 0.15 eV/Å. A learned potential proposes how the ions follow a strain or a field, and directions in which it slides are pinned. That can leave one cell's modulus a fifth too high. The moduli are Voigt's averages, an upper bound. Neighbours are counted within 1.32 times the cation's usual distance to its three nearest anions, and their means are over the cations. The mean bond length averages each kind of bond's median. The formation energy is from the elements' crystals and molecules, whose runs had their own cutoff and k-meshes, with no correction. The electrons' responses are plain r²SCAN's. The spectrum is of independent electrons on a finer mesh, with the empty bands raised by HSE06's shift. Tauc's line is fitted where α is 30,000 to 200,000 per cm, and no gap is given where it ends well below the cells' lowest transitions. The index is at 633 nm, from ε∞ in a finite field, with that spectrum's dispersion.", "check_against_measurements": {"summary": "Against measurements on dense films and bulk glasses of oxides and oxynitrides, this method's mean error, and its root-mean-square error in a change, were: density 1% low and 5% (45 cases); Young's modulus 18% low and 21% (29 cases); index 1% high and 3% (34 cases); dielectric constant κ 3% low and 37% (76 cases); Tauc gap 13% low and 23% (31 cases, and 1 with no value). Over amorphous materials of all sorts, they were 1% high and 2% for 50 bond lengths, and 1% high and 13% for 53 coordination numbers. No formation energy or thermal conductivity was compared.", "properties": {"density": {"bar": "met", "least_change_taken_as_resolved": "12%"}, "Young's modulus": {"bar": "missed, with an error in a change of 21% (23% among films), against a bar of 11% and 64% for predicting no change", "least_change_taken_as_resolved": "26%"}, "refractive index": {"bar": "missed, with an error in a change of 4.1% among films, against a bar of 3.5% and 19% for predicting no change", "least_change_taken_as_resolved": "7%"}, "dielectric constant κ": {"bar": "missed, with an error in a change of 37% (45% among films), against a bar of 15% and 90% for predicting no change", "least_change_taken_as_resolved": "57%"}, "Tauc gap": {"bar": "missed, with an error in a change of 23%, against a bar of 9% and 39% for predicting no change", "least_change_taken_as_resolved": "26%"}, "mean bond length": {"bar": "missed, with an error in a change of 2.7% among films, against a bar of 2% and 22% for predicting no change", "least_change_taken_as_resolved": "4%"}, "mean coordination number": {"bar": "missed, with an error in a change of 13% (15% among films), against a bar of 10% and 69% for predicting no change", "least_change_taken_as_resolved": "17%"}}}, "atoms_in_the_cell": {"Al": 12, "O": 66, "Si": 23, "Sr": 2}, "density_g_per_cm3": 2.388, "youngs_modulus_gpa": 61.325, "mean_coordination": 4.162, "mean_bond_length_angstrom": 1.743, "formation_energy_ev_per_atom": -3.033, "static_dielectric_constant": 4.838, "refractive_index": 1.492, "tauc_gap_ev": 6.908, "bulk_modulus_gpa": 32.208, "shear_modulus_gpa": 25.926, "electronic_dielectric_constant": 2.201, "hse06_gap_between_levels_at_gamma_ev": 6.0, "failures": [], "structure_from_the_learned_potential": {"cubic_cell_side_angstrom": 11.546, "positions_angstrom": {"Al": [[10.386, 3.441, 8.76], [7.518, 4.349, 2.218], [2.06, 8.145, 6.654], [6.417, 7.338, 9.482], [8.774, 4.888, 4.663], [2.853, 5.655, 6.462], [4.396, 5.338, 1.837], [0.584, 2.781, 0.817], [7.618, 2.91, 8.845], [10.287, 1.041, 2.288], [10.154, 10.242, 0.102], [4.242, 7.653, 4.294]], "O": [[3.655, 10.572, 9.471], [10.504, 6.125, 11.148], [3.804, 3.675, 9.904], [0.201, 7.297, 9.182], [9.377, 2.697, 10.015], [10.472, 4.709, 4.318], [6.458, 3.028, 7.38], [6.101, 5.598, 2.141], [6.082, 9.965, 1.273], [9.733, 2.109, 5.369], [7.717, 6.745, 8.472], [3.67, 9.188, 3.859], [11.353, 1.975, 3.337], [8.089, 5.422, 6.111], [10.919, 8.801, 11.18], [1.439, 10.889, 11.306], [3.513, 8.292, 10.635], [8.068, 5.857, 3.401], [7.457, 7.9, 1.951], [1.273, 6.464, 6.961], [3.799, 10.796, 0.464], [4.464, 11.484, 2.836], [8.808, 4.254, 8.304], [5.418, 8.718, 8.811], [11.058, 11.103, 1.543], [5.955, 7.456, 4.136], [0.815, 2.422, 5.907], [6.931, 8.22, 10.917], [5.64, 0.914, 0.505], [10.118, 6.393, 7.351], [5.395, 5.904, 9.609], [11.46, 4.317, 1.603], [7.255, 1.374, 5.371], [1.478, 1.408, 1.378], [10.482, 2.025, 0.761], [1.505, 0.271, 7.19], [10.076, 0.066, 10.555], [1.336, 7.103, 0.037], [6.556, 3.171, 1.388], [2.648, 11.425, 4.851], [2.743, 6.015, 9.645], [2.81, 8.568, 8.096], [2.135, 2.53, 8.282], [3.416, 4.006, 2.508], [11.091, 1.976, 8.16], [3.045, 1.277, 10.391], [0.057, 4.656, 8.563], [3.75, 6.094, 0.495], [1.303, 5.443, 3.576], [1.25, 3.188, 10.805], [5.522, 0.583, 7.207], [11.517, 0.094, 5.116], [3.719, 6.273, 3.297], [8.124, 1.271, 0.269], [3.323, 7.223, 5.761], [8.03, 3.429, 3.826], [8.573, 9.889, 0.631], [10.604, 6.396, 2.277], [7.92, 1.213, 8.147], [1.22, 9.426, 5.91], [3.861, 4.899, 7.621], [3.029, 4.444, 5.199], [8.837, 4.655, 1.096], [6.587, 2.604, 10.24], [8.788, 0.968, 3.149], [1.935, 10.588, 2.473]], "Si": [[11.5, 7.402, 10.78], [5.073, 11.2, 1.349], [11.253, 1.705, 4.916], [11.36, 5.21, 3.11], [8.422, 1.907, 4.394], [1.158, 11.385, 1.315], [9.53, 1.472, 11.051], [2.821, 4.929, 3.676], [10.202, 5.436, 1.004], [8.608, 5.78, 7.578], [2.5, 2.717, 9.909], [2.93, 11.267, 10.757], [6.862, 6.855, 2.986], [2.83, 6.878, 11.02], [3.861, 8.953, 9.197], [4.056, 5.143, 9.221], [0.012, 6.166, 8.047], [6.718, 2.105, 0.225], [0.931, 1.782, 7.441], [6.83, 1.476, 6.952], [3.205, 10.659, 3.502], [1.332, 11.009, 5.763], [7.281, 8.975, 0.747]], "Sr": [[6.25, 11.182, 9.323], [4.079, 2.525, 6.618]]}}, "structure_relaxed_by_dft": {"cubic_cell_side_angstrom": 11.523, "positions_angstrom": {"Al": [[10.377, 3.444, 8.753], [7.487, 4.329, 2.217], [2.056, 8.129, 6.624], [6.415, 7.325, 9.456], [8.749, 4.857, 4.651], [2.853, 5.642, 6.458], [4.387, 5.302, 1.838], [0.596, 2.781, 0.829], [7.632, 2.904, 8.847], [10.278, 1.045, 2.289], [10.132, 10.235, 0.105], [4.242, 7.63, 4.287]], "O": [[3.646, 10.55, 9.423], [10.469, 6.101, 11.114], [3.811, 3.672, 9.903], [0.188, 7.292, 9.156], [9.359, 2.71, 10.002], [10.447, 4.697, 4.311], [6.472, 3.016, 7.387], [6.091, 5.587, 2.125], [6.039, 9.906, 1.237], [9.707, 2.133, 5.363], [7.707, 6.755, 8.429], [3.654, 9.15, 3.832], [11.331, 2.003, 3.328], [8.052, 5.386, 6.096], [10.858, 8.779, 11.151], [1.416, 10.862, 11.254], [3.499, 8.284, 10.622], [8.053, 5.832, 3.394], [7.472, 7.87, 1.924], [1.273, 6.452, 6.939], [3.77, 10.776, 0.437], [4.452, 11.45, 2.805], [8.803, 4.26, 8.297], [5.41, 8.693, 8.8], [11.032, 11.083, 1.535], [5.957, 7.458, 4.116], [0.8, 2.46, 5.907], [6.96, 8.212, 10.871], [5.638, 0.88, 0.459], [10.102, 6.375, 7.313], [5.396, 5.901, 9.617], [11.433, 4.31, 1.601], [7.245, 1.349, 5.383], [1.482, 1.397, 1.377], [10.474, 2.025, 0.762], [1.528, 0.303, 7.167], [10.044, 0.074, 10.53], [1.314, 7.102, 0.042], [6.501, 3.15, 1.409], [2.642, 11.402, 4.817], [2.731, 6.002, 9.64], [2.805, 8.517, 8.075], [2.128, 2.568, 8.269], [3.395, 3.973, 2.498], [11.071, 1.968, 8.167], [3.021, 1.278, 10.348], [0.072, 4.651, 8.552], [3.724, 6.083, 0.518], [1.304, 5.442, 3.564], [1.244, 3.202, 10.794], [5.52, 0.569, 7.244], [11.497, 0.123, 5.108], [3.736, 6.23, 3.309], [8.11, 1.294, 0.281], [3.326, 7.201, 5.75], [7.992, 3.408, 3.817], [8.545, 9.911, 0.639], [10.571, 6.39, 2.266], [7.928, 1.2, 8.163], [1.209, 9.421, 5.91], [3.872, 4.901, 7.619], [3.016, 4.42, 5.206], [8.805, 4.628, 1.094], [6.579, 2.641, 10.229], [8.784, 0.95, 3.153], [1.924, 10.539, 2.446]], "Si": [[11.459, 7.386, 10.753], [5.051, 11.161, 1.316], [11.23, 1.734, 4.911], [11.336, 5.207, 3.103], [8.397, 1.892, 4.393], [1.158, 11.352, 1.293], [9.513, 1.484, 11.034], [2.814, 4.9, 3.68], [10.167, 5.417, 0.998], [8.59, 5.766, 7.55], [2.493, 2.729, 9.895], [2.909, 11.243, 10.701], [6.86, 6.841, 2.969], [2.813, 6.872, 11.016], [3.848, 8.927, 9.172], [4.057, 5.142, 9.221], [0.017, 6.156, 8.021], [6.69, 2.107, 0.224], [0.932, 1.805, 7.431], [6.832, 1.453, 6.97], [3.193, 10.624, 3.475], [1.335, 11.004, 5.749], [7.278, 8.957, 0.737]], "Sr": [[6.288, 11.097, 9.329], [4.108, 2.538, 6.67]]}}, "run_times": ["melt and quench on the learned potential PET-MAD-S 1.6 (with VASP's single points, to correct its pressure), 6 runs (103 to 105 atoms): 5,933 to 6,843 s each on 4 vCPUs (AMD EPYC).", "r²SCAN+rVV10 relaxation in VASP, 6 runs (103 to 105 atoms): 265 to 1,291 s each on 16 vCPUs (AMD EPYC, Intel Xeon).", "r²SCAN response to a field in VASP, 4 runs (103 atoms): 828 to 1,537 s each on 16 vCPUs (AMD EPYC, Intel Xeon).", "r²SCAN response to a field in VASP (again, by damped steps, as the Born charges had missed their sum rule), 2 runs (103 atoms): 1,850 to 2,104 s each on 16 vCPUs (AMD EPYC).", "r²SCAN+rVV10 force constants in VASP, 4 runs (103 atoms): 561 to 747 s each on 16 vCPUs (AMD EPYC, Intel Xeon).", "r²SCAN+rVV10 elastic constants in VASP, 6 runs (103 to 105 atoms): 858 to 1,340 s each on 16 vCPUs (AMD EPYC, Intel Xeon).", "HSE06 levels in VASP, 4 runs (103 atoms): 147 to 207 s each on 16 vCPUs (AMD EPYC, Intel Xeon).", "r²SCAN optical spectrum in VASP, 4 runs (103 atoms): 450 to 649 s each on 16 vCPUs (AMD EPYC, Intel Xeon)."]}